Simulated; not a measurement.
{"formula": "Ag5Zn5Ga2", "space_group": "C2/m", "property": "optical response and colour of a metal", "method": {"name": "r²SCAN", "program": "dft", "known_error": "In our tests on 21 metals, its reflectance near 633 nm missed the measured one by 4 percentage points in the median, but by 19 to 28 in copper, TiN and AuAl₂, and in an earlier test by 38 in VN."}, "notes": ["The spectrum is that of independent particles, without local fields or spin–orbit coupling. The free electrons' damping isn't calculated, but taken as 0.1 eV. The transitions between bands are smeared by 0.1 eV, and their lifetimes, which would smooth peaks and dips, are left out.", "A reflectance is a flat surface's at normal incidence, and the colour is that of its mirror reflection in daylight. They and ε are means over polarisations. The film is free-standing and has that mean ε, and the sunlight is AM1.5G. The sphere is far smaller than the wavelength, and a value for a range is a mean over photon energy.", "r²SCAN puts the filled d bands of Ag too high, so any transitions from them begin too low, in a true metal by some tenths of an eV.", "The lowest plasmon is taken as the first energy at which ε₁ rises through zero with an ε₂ under 2, or under 5 if that zero is sharp. The strongest peak of energy loss can lie far higher. Over 8 eV ε₁ often grazes zero, so the plasmon can be many eV wide, and another zero could have counted. Its energy hasn't been tested against measurement."], "structure": {"cell": {"a": 12.135, "b": 3.924, "c": 8.924, "beta": 117.39}, "sites": [["Ag", "2a", 0, 0, 0], ["Ag", "4i", 0.158, 0, 0.4896], ["Ag", "4i", 0.2565, 0, 0.2442], ["Zn", "2d", 0, 0.5, 0.5], ["Zn", "4i", 0.3355, 0, -0.0009], ["Zn", "4i", 0.4128, 0, 0.7502], ["Ga", "4i", 0.085, 0, 0.7599]], "relaxed_in": "r²SCAN", "starting_structure": "a calculated one from the Alexandria database"}, "values": {"unscreened_plasma_energy_of_free_electrons_eV": 7.2, "least_unscreened_plasma_energy_over_polarisations_eV": 6.3, "polarisation_of_plasmon_and_onset": "in the direction in which the crystal conducts best", "lowest_plasmon_eV": 10.38, "interband_onset_eV": null, "reflectance_percent": {"450 nm": 76, "550 nm": 79, "633 nm": 80, "650 nm": 80}, "permittivity_at_633_nm": {"ε1": -26, "ε2": 20}, "interband_ε2": {"0.5 eV": 92, "0.75 eV": 70, "1 eV": 58, "1.25 eV": 45, "1.5 eV": 32, "2 eV": 18, "3 eV": 8.2, "5 eV": 3.1}, "plasmonic_quality_−ε1/ε2_at_633_nm": 1.3, "colour_CIELAB": {"L*": 91, "a*": 0, "b*": 2, "C*": 2}, "sunlight_absorbed_by_an_opaque_piece_percent": 19, "daylight_through_a_10_nm_film_percent": 19, "width_of_hyperbolic_range_eV": 0.0, "absorption_of_a_small_sphere_in_water_um2_per_um3": {"400 to 700 nm": 10, "700 to 1350 nm": 2.0}, "mean_interband_ε2_from_800_to_2500_nm": 57}, "ground_state": {"method": "r²SCAN", "program": "dft", "energy_above_hull_meV_per_atom": 55, "magnetic_order": "none"}, "notes_on_the_results": {"notes": ["The free electrons' plasma energy is 7.20 eV (8.0 along b, 7.2 along a and 6.3 perpendicular to the ab plane). The plasmon is given for light polarised in the direction in which the crystal conducts best. With the transitions between bands, the lowest plasmon lies at 10.38 eV, where that polarisation's ε₁ rises through zero and ε₂, with the free electrons' part, is 1.5.", "For light polarised in the direction in which the crystal conducts best, the ε₂ of the transitions between bands is already over 1 at 0.3 eV, the lowest energy that is looked at, so no onset is given. A clear window, in which it stays under 1 just above the plasmon, is looked for only where the plasmon lies under 5 eV.", "At 633 nm, depending on the polarisation, the reflectance runs from 77 to 82%, a contrast of 4 points by the unrounded values.", "The absorption of a small sphere of it in water has no strong, clear peak between 0.5 and 5 eV, but rises to 167 μm² per μm³ by 5 eV. The sphere's plasmon needs ε₁ near −3.5 and a small ε₂."]}, "run_times": {"this_property": ["r²SCAN single point with independent-particle optics (12 atoms, 300 k-points, 149 bands, k·p interpolation between the k-points): 80 s on 16 vCPUs (Intel Xeon)."]}}